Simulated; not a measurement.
{"formula": "BaHTe", "space_group": "R3m", "property": "orbital make-up of the electronic states", "method": {"name": "r²SCAN+rVV10, with Löwdin's projections of the states", "program": "our DFT code", "known_error": "In our tests on 61 crystals, our DFT code and VASP agreed within 0.05 eV on a centre and 1 point on a share nine times in ten, but another choice of orbitals often changes a share by 10 to 60% of itself, and typically moves a centre by 0.1 eV, or by 0.3 for an early metal's d and 0.7 for a metal's p."}, "notes": ["Our DFT code projects the states on free atoms' orbitals, made orthogonal by Löwdin's method, and our own script averages over energy, so counts and shares are approximate.", "A shell's centre is the mean energy of the middle 80% of its filled states, over all its element's atoms, and its marks are the means around their 10% and 90% points. Its count includes its share of the bonds, so a formally empty shell has one too.", "Energies are from the valence-band top, and states are counted down to −12 eV, or −17 for Ba 5p, Te 5s and Te 5p. A shell may have gaps between its marks, so its centre is a mean and needn't be a level. Weight in a distant band can pull a mark far out, and the centre too.", "The shares of the highest filled and the lowest empty state are means over any states that are degenerate with them. Those within 0.3 eV can differ, since a flatter band nearby can outweigh that state.", "The rest of the states lies in shells that aren't named, such as most elements' outer s, or in no orbital, as between the atoms. Most metals' empty p shells aren't projected on, so their neighbours' counts and shares take in part of that weight.", "The empty d shell of Ba is projected on for the shares, and not for the counts.", "The d shell of Ba is wide enough to take in part of the neighbours' states, so its weight in the filled states can be too high.", "These states are calculated without spin–orbit coupling, which would split Ba 5p and Te 5p.", "The remaining notes are on the crystal's structure and ground state.", "The gap in r²SCAN+rVV10 is typically 20 to 30% too narrow, by our tests.", "With spin–orbit coupling a gap in r²SCAN+rVV10 is usually too narrow, so it needn't be nearer the real one than the gap without."], "values": {"filled_shells": {"Ba 5p": {"electrons_per_atom": 6.0, "centre_eV": -12.66, "lower_mark_eV": -12.9, "upper_mark_eV": -12.1}, "H 1s": {"electrons_per_atom": 1.0, "centre_eV": -7.59, "lower_mark_eV": -7.7, "upper_mark_eV": -6.1}, "Te 5s": {"electrons_per_atom": 1.9, "centre_eV": -9.31, "lower_mark_eV": -10.1, "upper_mark_eV": -9.1}, "Te 5p": {"electrons_per_atom": 5.4, "centre_eV": -0.96, "lower_mark_eV": -1.7, "upper_mark_eV": -0.4}}, "shares_within_0.3_eV_of_the_valence_band_top_percent": {"Te 5p": 87, "Ba 5d": 10, "H 1s": 1, "the rest": 2}, "shares_within_0.3_eV_of_the_conduction_band_bottom_percent": {"Ba 5d": 86, "H 1s": 4, "Te 5p": 4, "Te 5s": 1, "the rest": 6}, "shares_of_the_highest_filled_state_percent": {"Te 5p": 94, "H 1s": 3, "the rest": 3}, "shares_of_the_lowest_empty_state_percent": {"Ba 5d": 89, "H 1s": 4, "Te 5p": 2, "Te 5s": 1, "the rest": 5}}, "structure": {"cell": {"a": 4.874, "c": 25.603}, "sites": [["Ba", "3a", 0, 0, 0], ["Ba", "3a", 0, 0, 0.1693], ["H", "3a", 0, 0, 0.3233], ["H", "3a", 0, 0, 0.3531], ["Te", "3a", 0, 0, 0.5832], ["Te", "3a", 0, 0, 0.7533]], "relaxed_in": "r²SCAN+rVV10", "starting_structure": "a calculated one from the Alexandria database"}, "ground_state": {"method": "r²SCAN+rVV10", "program": "our DFT code", "energy_above_hull_meV_per_atom": 29, "magnetic_order": "none"}, "notes_on_the_results": {"notes": ["The highest energy at which Ba 5p holds most of the states is −12.42 eV, and the next band begins 2.50 eV above that."]}, "run_times": {"this_property": ["Our DFT code, r²SCAN+rVV10 single point with density of states, 2 runs (6 atoms, 6×6×6 k-mesh, 13×13×13 k-mesh for the density of states): 33 to 38 s each on 16 vCPUs (Intel Xeon).", "Of these, the runs added for the analysis of the shells (methods run: r²SCAN+rVV10) used 10 vCPU-minutes.", "Of these, the runs added for the analysis of the band edges (methods run: r²SCAN+rVV10) used 8.8 vCPU-minutes.", "A calculation may also rest on runs that weren't added for it."]}}